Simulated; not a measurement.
{"formula": "Ba2ScPd4Sb3", "space_group": "P-4m2", "property": "Bader charges", "method": {"name": "r²SCAN, with Bader's analysis of the density", "program": "our DFT code", "known_error": "In our tests on over 100 crystals, our DFT code's and VASP's mean charges of an element differed by 0.01 e in the median, and by about 0.3 e at most, in perchlorates, where our DFT code's match a calculation with all the electrons."}, "notes": ["Sites are numbered by element in the order of the structure's list, and are given only where an element's atoms differ by 0.05 e or more.", "A Bader charge is not an oxidation state: in a salt it's usually smaller, and in an alloy it also counts how the atoms share the space.", "Our own script averages the atoms' charges, and gives any maximum of the density on a bond between two like atoms of a non-metal or metalloid to those atoms.", "Electrons between the atoms, as in an electride, count as an atom's unless the density has a maximum there.", "The values leave out spin–orbit coupling."], "values": {"mean_charges_e": {"Ba": 1.25, "Sc": 1.48, "Pd": -0.8, "Sb": -0.26}, "charges_of_unlike_sites_e": {"Pd1": -0.52, "Pd2": -0.51, "Pd3": -1.08, "Sb1": -0.47, "Sb2": -0.16}, "mean_basin_volumes_Å3": {"Ba": 26.1, "Sc": 13.6, "Pd": 23.8, "Sb": 27.0}}, "structure": {"cell": {"a": 4.661, "c": 11.135}, "sites": [["Ba", "2g", 0, 0.5, 0.2631], ["Sc", "1a", 0, 0, 0], ["Pd", "1c", 0.5, 0.5, 0.5], ["Pd", "1d", 0, 0, 0.5], ["Pd", "2g", 0, 0.5, 0.8699], ["Sb", "1b", 0.5, 0.5, 0], ["Sb", "2g", 0, 0.5, 0.6247]], "relaxed_in": "r²SCAN", "starting_structure": "a calculated one from the Alexandria database"}, "ground_state": {"method": "r²SCAN", "program": "our DFT code", "energy_above_hull_meV_per_atom": 99, "magnetic_order": "none"}, "run_times": {"this_property": ["Our DFT code, r²SCAN single point with Bader charges (10 atoms, 384 k-points): 50 s on 4 vCPUs (Intel Xeon)."]}}